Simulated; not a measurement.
{"formula": "CdZnTe2", "space_group": "Cm", "property": "point defect", "of": {"defect": "interstitial Te"}, "method": {"name": "r²SCAN+rVV10 supercell at one k-point, searched from several starting structures in PBEsol, corrected for its size, and set against HSE06's band edges", "program": "VASP 6.6.1, with our DFT code for the band edges and the permittivity, and pydefect 0.10.1 for the correction"}, "notes": ["Charges from +2 to −2 were calculated, in a supercell of 48 atoms whose images lie 10.6 Å apart. There, at one mean-value k-point, away from Γ, VASP relaxed 16 defect structures with PBEsol, and then, with r²SCAN+rVV10, the best at each charge that the defect held. A relaxation stops, often at its first step in the second functional, once it is predicted to gain under 4 meV more in the first or 8 meV in the second, and that gain is counted. One that runs out of steps may have up to 50 meV left. The size correction (after Kumagai and Oba) uses a static permittivity of 10.0 to 10.6 by axis.", "Each charge's spin was chosen at a k-point that splits degenerate levels, and in PBEsol unless another came close there, so a higher one may be the true one. Only its likeliest places were calculated, so a lower one may have been missed. Only the nearest neighbours are listed, so longer bonds may be left out.", "The remaining notes are on the crystal's structure and ground state.", "The gap in r²SCAN+rVV10 is typically 20 to 30% too narrow, by our tests.", "With spin–orbit coupling a gap in r²SCAN+rVV10 is usually too narrow, so it needn't be nearer the real one than the gap without."], "structure": {"cell": {"a": 16.469, "b": 4.433, "c": 7.714, "beta": 117.39}, "sites": [["Cd", "2a", 0, 0, 0], ["Cd", "2a", 0.2414, 0, 0.9093], ["Zn", "2a", 0.4921, 0, 0.4873], ["Zn", "2a", 0.7496, 0, 0.4172], ["Te", "2a", 0.0501, 0, 0.6985], ["Te", "2a", 0.3097, 0, 0.3185], ["Te", "2a", 0.5676, 0, 0.248], ["Te", "2a", 0.8088, 0, 0.7966]], "relaxed_in": "r²SCAN+rVV10", "starting_structure": "a calculated one from the Alexandria database"}, "values": {"host_band_gap_eV": 1.84, "stable_charges": [1, 0], "transition_levels": [{"charges": "+1/0", "above_valence_band_eV": 0.35, "below_conduction_band_eV": 1.49}], "formation_energy_with_fermi_level_at_valence_band_top_eV": {"+2": 1.47, "+1": 0.92, "0": 1.27, "-1": 3.8, "-2": 5.43}, "formation_energy_with_fermi_level_in_mid_gap_eV": 1.27, "growth_for_these_energies": {"favours_the_defect": "most", "chemical_potentials_from_elements_at_0_K_eV": {"Te": 0.0}, "in_equilibrium_with": ["the phases into which the crystal would decompose, in its place", "elemental Te"]}, "opposite_growth": {"chemical_potentials_from_elements_at_0_K_eV": {"Te": -1.03}, "in_equilibrium_with": ["the phases into which the crystal would decompose, in its place", "elemental Cd", "solid CdTe from the Materials Project"], "adds_to_formation_energy_eV": 1.03}, "unpaired_electrons": {"+1": 1, "0": 0}, "capture_of_a_carrier": {"charge_before": 1, "captures": "electron", "zero_phonon_line_eV": 1.49, "relaxation_energy_eV": 0.15, "mean_phonon_energy_meV": 14, "huang_rhys_factor": 10.5, "classical_barrier_to_nonradiative_capture_eV": 2.96, "emission_peak_if_radiative_eV": 1.34, "emission_width_at_300_K_eV": 0.21}}, "ground_state": {"method": "r²SCAN+rVV10", "program": "our DFT code", "energy_above_hull_meV_per_atom": 19, "magnetic_order": "none"}, "notes_on_the_results": {"notes": ["Aligned by the mean electrostatic potential, HSE06's valence-band top lies 0.23 eV below r²SCAN+rVV10's, and its conduction-band bottom 0.21 eV above r²SCAN+rVV10's, whose gap is 1.40 eV with the supercell's settings. These values leave out spin–orbit coupling, which narrows the ground state's gap by 0.25 eV. Unless it is said below, a deep level stays put while those edges move, so its depth changes by that edge's shift.", "No negative state was found to be stable in the gap (though the crossing (0/−2) lies only 0.24 eV inside the conduction band).", "At a charge of 0, it has 1 Zn at 2.54 Å, 1 Te at 2.88 Å and 2 Cd at 2.97 to 3.02 Å, and one Te atom has moved 1.5 Å away from it. At a charge of +1, with one unpaired electron and 57% of the atoms' spin on two Te, it has 1 Zn at 2.59 Å, 1 Te at 2.83 Å and 2 Cd at 3.04 Å, and one Te atom has moved 1.6 Å away from it.", "At a charge of −2 it or the atoms near it can rearrange, but the best such structure that was found misses being stable by 0.48 eV where it comes nearest: it has 2 Zn at 2.71 to 3.21 Å and 4 Cd at 2.85 to 3.03 Å, and one Te atom has moved 0.8 Å away from it.", "These energies put the crystal 19 meV per atom above its competing phases of other formulas, which is within the functional's error, so it is taken as level with them, which narrows the chemical potentials' range or fixes them.", "At a charge of +1 the defect can capture an electron from the conduction-band bottom, which frees 1.49 eV. The atoms then move, by 4.8 amu^½ Å in mass-weighted distance, and give 0.15 eV to phonons, so the emission peaks at 1.34 eV. Of that relaxation, 0.05 eV is the correction for the cell's size, mostly for the ions' polarisation beyond it. The motion and its forces are only those within the cell. By the forces that set off that motion, the phonons' mean energy is 14 meV, and so the Huang–Rhys factor is 11. That makes the band 0.11 eV wide at half its height in the cold, and 0.21 eV at 300 K. The two states' parabolas cross 3.0 eV up, which is the classical barrier to capture without light. Any error in HSE06's gap passes into these energies. Stiff modes rule the phonons' mean energy, so the Huang–Rhys factor is a lower bound. In our tests in GaN, this method's emission peaks were 0.15 to 0.9 eV too low.", "The remaining notes are on the crystal's structure and ground state.", "Another structure of this formula, one from the Materials Project in space group I-42d, lies 15 meV per atom below the crystal."], "on_the_method": {"known_error": "This sort of defect wasn't checked systematically, but donors' levels deeper than 0.1 eV were 0.4 eV from measured ones on average, and anion vacancies' 0.6 eV; formation energies were 0.5 eV off for Schottky and Frenkel pairs, nearly all in halides, and a like calculation of neutral oxygen vacancies was 0.8 eV off."}}, "run_times": {"this_property": ["Our DFT code, r²SCAN single point, 2 runs (8 atoms): 11 s (45 k-points) and 26 s (160 k-points) on 4 vCPUs (AMD EPYC).", "Our DFT code, r²SCAN single point with band energies, 2 runs (8 atoms, 45 k-points): 12 s (bands at 5 k-points) and 32 s (bands at 92 k-points) on 4 vCPUs (AMD EPYC).", "Our DFT code, HSE06 single point (8 atoms, 72 k-points): 2.5 min on 16 vCPUs (AMD EPYC).", "Our DFT code, r²SCAN single point with band energies (8 atoms, 80 k-points, bands at 4 k-points): 19 s on 4 vCPUs (AMD EPYC).", "Our DFT code, r²SCAN DFPT Γ-point phonons, permittivity and Born charges with their ground state (8 atoms, 96 k-points, 450-point k-mesh for the density and further k-points of its own for the field's response): 2.1 min on 16 vCPUs (AMD EPYC).", "pydefect, finite-size charge corrections, 16 runs: 2 to 3 s each on 4 vCPUs (AMD EPYC), summing to 41 s.", "Its runs, timed or not, include those on the perfect crystal, and any on an element, but not those behind its hull of competing phases."]}}